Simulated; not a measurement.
{"title": "First ligand exchange, on hydroxylated α-Al₂O₃(0001), with 15.3 bridging OH per nm²: NbCl₅ binds at O–H and loses Cl as HCl", "sort": "first ligand exchange", "process": "Steps of this sort occur in a precursor's half-cycle of atomic layer deposition. These molecules and this surface are one of many combinations that were calculated for comparison, and need not be a working process.", "equation": "O–H* + NbCl₅ → O–NbCl₄* + HCl", "notation": "A star marks what is bound to the surface.", "surface": "hydroxylated α-Al₂O₃(0001), with 15.3 bridging OH per nm²", "molecules": ["NbCl₅, niobium pentachloride", "HCl, hydrogen chloride"], "series": [{"series": "on several surfaces: NbCl₅ binds at X–H and loses Cl as HCl", "what_changes": "the surface", "here": "hydroxylated α-Al₂O₃(0001), with 15.3 bridging OH per nm²"}, {"series": "on hydroxylated α-Al₂O₃(0001), with 15.3 bridging OH per nm²: MCl₅ binds at O–H and loses Cl as HCl", "what_changes": "the central atom M", "here": "Nb"}, {"series": "on hydroxylated α-Al₂O₃(0001), with 15.3 bridging OH per nm²: NbL₅ binds at O–H and loses L as HL", "what_changes": "the ligand L", "here": "Cl"}], "method": {"slab": "The slab was cut from the bulk crystal, with 4 Al–O₃–Al layers, of which the lowest is held. Each outer Al was replaced by three H. Its back is bare and relaxed. The cell has r²SCAN+rVV10's own lattice constants. For this record DFT relaxed all but the 35 held atoms of the slab's 154 (Al₄₉H₂₁O₈₄), in a periodic cell of 12.58 by 12.58 Å at 120° (1.37 nm²) that is 25 Å high. Any DFT that went into making the slab beforehand, as for its lattice constants, was done in our DFT code, another plane-wave PAW code.", "dft": "Plane-wave PAW DFT in VASP 6.6.1, with a cutoff of 500 eV, the Γ point alone, Gaussian smearing of 0.01 eV and a dipole correction. Each gas is one molecule in a box, at the same cutoff. The PAW datasets are VASP's Al, Cl_h, H_GW, Nb_sv_GW and O_GW_new, whose projectors are applied in real space on slabs. Structures were converged on r²SCAN+rVV10's own forces, to 0.03 eV/Å unless a doubt says otherwise, by our optimiser, in which a learned potential only chooses the next point. Each energy is then a single point from a fresh start, with its total moment held at a whole number. Where a closed shell on a slab had orbitals that polarise easily, or a narrow gap, a start with opposed moments was tried too, and a triplet if that won, if the gap was narrow or, in r²SCAN+rVV10, if one atom had filled and empty levels close together. A molecule with a small gap was tried at other total moments. Other methods began from r²SCAN+rVV10's moments, and on a slab kept an open shell's total. The lowest state is given, and that search can miss a lower one. The values in HSE06-D3(BJ), rev-vdW-DF2 and RPBE are such single points on r²SCAN+rVV10's structures, and not those methods' own minima or saddles. RPBE has no dispersion term, so can put a state that dispersion binds, as it does a large adsorbed molecule, far too high. Short launches in RPBE start each run, seed its spins, and print the charges of r²SCAN+rVV10's orbitals, which they then hold still. Their energies and forces, of which VASP can warn, aren't used.", "search": "Paths were searched with the potential PET-MAD (PET-MAD-S 1.6, learned from r²SCAN without spin), with D3(BJ) added. From 28 choices of reacting atoms it relaxed 200 poses with the bonds half made, tried to climb from 32 of them to saddles, and drove the bonds from 20 other starts, and found 30 paths, repeats included. The choices were of these sorts: at an OH bonded to two Al, with that group's own hydrogen; at an OH bonded to two Al, with the proton of a neighbour, an OH bonded to two Al; at an OH bonded to two Al, with that group's own hydrogen, from a start that also touches an OH bonded to two Al. A second learned potential made 166 further searches for saddles and relaxed 200 poses of the adsorbed gas. 4 of the lowest paths were then tried in DFT. The record gives one that runs downhill from the gas if there is one, and otherwise the lowest, preferring those without side reactions. Each saddle has a negative curvature in DFT, and was followed down on both sides. A lower path, or another reaction altogether, may exist. Any barrier between the gas and the path's start wasn't searched for in DFT.", "zero_point_terms": "They are harmonic, from the vibrations of 14 atoms at and around the reacting bonds, with all the others held. Each is for r²SCAN+rVV10's own states, and needn't suit a method whose value is between others. DFT's are from central differences of 0.03 Å, which soften the turning of an X–H, so that a free H₂'s or HF's reads up to about 200i cm⁻¹. "}, "known_errors": ["This sort of step missed our check against measurements. Against 4 measured apparent activation energies, of silanes with silica's OH and of water with Al–CH₃, with zero-point terms added, r²SCAN+rVV10 was off by 0.27 eV on average (31% of their mean size), and too low in 2. On the same structures the error was 0.26 eV (30%) in HSE06-D3(BJ), 0.28 eV (33%) in rev-vdW-DF2, 0.48 eV (56%) in RPBE. Of 5 differences over 0.3 eV between those cases, r²SCAN+rVV10 had the right sign in 3, and was off by 0.45 eV (55%) on average. One reference was measured in supercritical CO₂, and one is our slope through two measured rates. No barrier of a metal precursor, or on a nitride, was checked. As a rough test of energies, one molecule's ligand exchanges in r²SCAN+rVV10 released this share of a whole cycle's measured heat, which includes the film's condensation: 72% for Al₂O₃. These checks, and any counts of repeated searches, are from calculations in our DFT code, another code. On our DFT code's structures for 81 cases, VASP's barriers and energies differed from that code's by a mean 0.016 eV in r²SCAN+rVV10 (1.4% of their mean size), by 0.009 eV or less in HSE06-D3(BJ) and RPBE (under 1%), and by 0.031 eV in rev-vdW-DF2 (3%). In the 38 quickest of 64 cases that were repeated whole, r²SCAN+rVV10's values differed by a median 0.013 eV (1%). But three of those searches ended with another path or site, and had values up to fourfold, or 1.5 eV, apart.", "In 97 random steps of this kind, searched with one potential, a second search with twice the tries found a path more than 0.1 eV lower, or one with no barrier, in 16, where barriers averaged 0.9 eV. Three slower ones hadn't ended, and neither search can find a mechanism that wasn't among its routes.", "In our DFT code, a finer k-mesh moved barriers and reaction energies by under 0.01 eV on average (under 1%), and by 0.17 eV at most.", "Energies are electronic ones, extrapolated to no smearing, with no zero-point, thermal or entropy terms and no spin–orbit coupling. They hold for this slab and coverage, and the slab's size wasn't varied for this case."], "doubts": ["Some of these results are doubtful; see the notes after them."], "reacting_bonds": {"site_and_mechanism": "at an OH bonded to two Al, with the proton of a neighbour, an OH bonded to two Al", "bonds_to_form": ["H144–Cl157", "Nb155–O128"], "bonds_to_break": ["O124–H144"], "pairs_that_the_search_drew_together": ["H151–O124"], "bonds_free_to_break_or_stay": ["Nb155–Cl157", "O128–H151"]}, "outcome": "Two saddles were found on the path. The path's largest rise is from intermediate 1 to the products apart.", "values": [{"quantity": "barrier", "definition": "The energy of saddle 2 less that of intermediate 1. It's the path's largest rise from a minimum to a later saddle.", "eV": {"r²SCAN+rVV10": 0.73, "HSE06-D3(BJ)": 0.71, "rev-vdW-DF2": 0.7, "RPBE": 0.42}, "agreement": "The slab's 3 methods with dispersion span 0.03 eV, or 4% of r²SCAN+rVV10's value.", "zero_point_term_to_add_eV": {"r²SCAN+rVV10": -0.1}}, {"quantity": "saddle's energy from the gas", "definition": "The energy of saddle 2 less that of the reactants apart. It's negative where the saddle lies below the gas's level. In HSE06-D3(BJ) and RPBE, another of the path's saddles or minima gives a larger value, which is the one given.", "eV": {"r²SCAN+rVV10": -0.89, "HSE06-D3(BJ)": -1.15, "rev-vdW-DF2": -0.85, "RPBE": 0.42}, "agreement": "The slab's 3 methods with dispersion agree on the sign, and span 0.30 eV, or 34% of r²SCAN+rVV10's value. RPBE, without dispersion, has the opposite sign to r²SCAN+rVV10.", "zero_point_term_to_add_eV": {"r²SCAN+rVV10": -0.12}}, {"quantity": "reverse barrier, out of an earlier well", "definition": "The energy of saddle 1 less that of intermediate 1. It's the largest such rise on the way back from the path's end. Intermediate 1 comes before the step's own change is complete, and from the path's end back to it the largest rise is only 0.42 eV in r²SCAN+rVV10.", "eV": {"r²SCAN+rVV10": 0.71, "HSE06-D3(BJ)": 0.73, "rev-vdW-DF2": 0.67, "RPBE": 0.52}, "agreement": "The slab's 3 methods with dispersion span 0.06 eV, or 8% of r²SCAN+rVV10's value.", "zero_point_term_to_add_eV": {"r²SCAN+rVV10": -0.11}}, {"quantity": "largest rise", "definition": "Each method's own largest rise from one state to a later one, between the reactants and the products, among the states that it calculated. In r²SCAN+rVV10 it's from intermediate 1 to the products apart.", "eV": {"r²SCAN+rVV10": 0.83, "HSE06-D3(BJ)": 0.74, "rev-vdW-DF2": 0.82, "RPBE": 0.42}, "agreement": "The slab's 3 methods with dispersion span 0.09 eV, or 11% of r²SCAN+rVV10's value.", "zero_point_term_to_add_eV": {"r²SCAN+rVV10": -0.12}}, {"quantity": "adsorption energy", "definition": "The energy of the path's start less that of the reactants apart. It's negative where the gas binds. The value includes a change of the surface's own, in which Al100–O128 parted. Places near the reacting sites were searched, and DFT also began from the lowest pose of a separate search over the whole face.", "eV": {"r²SCAN+rVV10": -1.28, "HSE06-D3(BJ)": -1.5, "rev-vdW-DF2": -1.18, "RPBE": 0.15}, "agreement": "The slab's 3 methods with dispersion agree on the sign, and span 0.32 eV, or 25% of r²SCAN+rVV10's value. RPBE, without dispersion, has the opposite sign to r²SCAN+rVV10.", "zero_point_term_to_add_eV": {"r²SCAN+rVV10": -0.03}}, {"quantity": "reaction energy", "definition": "The energy of the products apart less that of the reactants apart. It's negative where the step releases energy. The surface after was relaxed from this path's end, and may not be in its lowest form.", "eV": {"r²SCAN+rVV10": -0.79, "HSE06-D3(BJ)": -1.14, "rev-vdW-DF2": -0.73, "RPBE": 0.04}, "agreement": "The slab's 3 methods with dispersion agree on the sign, and span 0.41 eV, or 52% of r²SCAN+rVV10's value. RPBE, without dispersion, has the opposite sign to r²SCAN+rVV10.", "zero_point_term_to_add_eV": {"r²SCAN+rVV10": -0.14}}, {"quantity": "reaction energy to the lowest product found", "definition": "The same equation's energy, to the lowest product of a separate search over sites and conformers, which a learned potential proposed and DFT relaxed. No path to that product was calculated. This case's series take this value. Its route or site, before it relaxed: at an OH bonded to two Al, with that group's own hydrogen, from a start that also touches an OH bonded to two Al. In it O114 is bonded to H135, Al110, Al100 and Nb155; O121 is bonded to Nb155, Al107 and Al100; Nb155 is bonded to O121, O128, O114, Cl159, Cl158, Cl160 and Cl156.", "eV": {"r²SCAN+rVV10": -1.6, "HSE06-D3(BJ)": -1.91, "rev-vdW-DF2": -1.48, "RPBE": -0.05}, "agreement": "The slab's 3 methods with dispersion agree on the sign, and span 0.43 eV, or 27% of r²SCAN+rVV10's value. RPBE, without dispersion, has the same sign as r²SCAN+rVV10."}, {"quantity": "reaction energy before anything leaves", "definition": "The energy of the path's end less that of the reactants apart.", "eV": {"r²SCAN+rVV10": -1.31, "HSE06-D3(BJ)": -1.63, "rev-vdW-DF2": -1.21, "RPBE": 0.11}, "agreement": "The slab's 3 methods with dispersion agree on the sign, and span 0.42 eV, or 32% of r²SCAN+rVV10's value. RPBE, without dispersion, has the opposite sign to r²SCAN+rVV10.", "zero_point_term_to_add_eV": {"r²SCAN+rVV10": -0.09}}, {"quantity": "desorption energy of what leaves", "definition": "The energy of the products apart less that of the path's end. It includes the surface's relaxation afterwards, and no barrier to it was searched for.", "eV": {"r²SCAN+rVV10": 0.51, "HSE06-D3(BJ)": 0.5, "rev-vdW-DF2": 0.48, "RPBE": -0.08}, "agreement": "The slab's 3 methods with dispersion agree on the sign, and span 0.03 eV, or 6% of r²SCAN+rVV10's value. RPBE, without dispersion, has the opposite sign to r²SCAN+rVV10.", "zero_point_term_to_add_eV": {"r²SCAN+rVV10": -0.06}}], "rate_constants": {"about": "log₁₀ of rates in s⁻¹ over one saddle at one site, by harmonic transition-state theory. Each takes its method's energies, and r²SCAN+rVV10's quantum vibrations of the atoms that the zero-point terms cover, with those under 50 cm⁻¹ raised to that. The spread is that of the methods with dispersion. It isn't the whole error, since tunnelling, other paths, anharmonic motion and the other atoms' entropy are left out. None is given where a barrier is too low for the theory, or from a molecule that the method binds by under 3kT. They haven't been checked against measurements, and aren't rates of growth or etching.", "tables": [{"of": "From intermediate 1 over saddle 2.", "rates": [{"celsius": 100, "log10_per_second": {"r²SCAN+rVV10": 4.5, "HSE06-D3(BJ)": 4.8, "rev-vdW-DF2": 4.9, "RPBE": 8.8}, "spread_in_decades": 0.4}, {"celsius": 200, "log10_per_second": {"r²SCAN+rVV10": 6.4, "HSE06-D3(BJ)": 6.6, "rev-vdW-DF2": 6.7, "RPBE": null}, "spread_in_decades": 0.3}, {"celsius": 300, "log10_per_second": {"r²SCAN+rVV10": 7.6, "HSE06-D3(BJ)": 7.8, "rev-vdW-DF2": 7.8, "RPBE": null}, "spread_in_decades": 0.2}, {"celsius": 400, "log10_per_second": {"r²SCAN+rVV10": 8.5, "HSE06-D3(BJ)": 8.6, "rev-vdW-DF2": 8.7, "RPBE": null}, "spread_in_decades": 0.2}]}, {"of": "Backwards from intermediate 1 over saddle 1.", "rates": [{"celsius": 100, "log10_per_second": {"r²SCAN+rVV10": 4.9, "HSE06-D3(BJ)": 4.6, "rev-vdW-DF2": 5.4, "RPBE": null}, "spread_in_decades": 0.8}, {"celsius": 200, "log10_per_second": {"r²SCAN+rVV10": 6.7, "HSE06-D3(BJ)": 6.4, "rev-vdW-DF2": 7.1, "RPBE": null}, "spread_in_decades": 0.7}, {"celsius": 300, "log10_per_second": {"r²SCAN+rVV10": 7.8, "HSE06-D3(BJ)": 7.6, "rev-vdW-DF2": 8.2, "RPBE": null}, "spread_in_decades": 0.6}, {"celsius": 400, "log10_per_second": {"r²SCAN+rVV10": 8.7, "HSE06-D3(BJ)": 8.5, "rev-vdW-DF2": 9.0, "RPBE": null}, "spread_in_decades": 0.5}]}]}, "notes": ["HSE06-D3(BJ)'s exact exchange is on VASP's coarser grid (PRECFOCK = Fast). "], "states": {"about": "All of these are r²SCAN+rVV10's, unless a key names another method. An atom's number is its place in the cell, and a bonded neighbour is any atom within about 1.3 times the sum of the covalent radii, which at a saddle can be a mere contact. Energies count from the surface before the step, with any arriving gas far away. An imaginary wavenumber is from DFT's curvature along a direction that the optimiser's model gave, so its size is roughly a lower limit. Stiff vibrations are the harmonic ones above 1300 cm⁻¹, of the atoms around the reacting bonds alone. A slab's gap and edges are those of the whole thin slab at its k-points, surface states and underside included, so they aren't the material's own. Where a molecule has no bound empty level, its LUMO is a state of its box. The dipole is the whole cell's, and is positive where its positive end is on top. Bader's charges are from VASP's smooth valence density, in basins that critic2 found, and in tests lay up to 0.23 e from those of our DFT code (about 6% of Si's, and 10% of H's). ", "in_order": [{"state": "the surface before the step", "is": "a minimum", "lengths_Å": {"O124–H144": 0.96, "H151–O124": 2.08, "O128–H151": 0.97}, "stiff_vibrations_per_cm": [3583, 3870], "bonded_neighbours_Å": {"O124": "H144 0.96, Al110 1.82, Al103 1.93", "O128": "H151 0.97, Al109 1.82, Al100 1.92", "H144": "O124 0.96", "H151": "O128 0.97"}, "bader_charges_e": {"O124": -1.47, "O128": -1.53, "H144": 0.63, "H151": 0.68}, "gap_eV": {"r²SCAN+rVV10": 4.97, "HSE06-D3(BJ)": 5.65}, "band_edges_from_the_vacuum_eV": {"r²SCAN+rVV10": {"highest_filled": -5.57, "lowest_empty": -0.6}, "HSE06-D3(BJ)": {"highest_filled": -6.32, "lowest_empty": -0.67}}, "dipole_e_Å": 0.85}, {"state": "the arriving gas", "is": "a molecule of NbCl₅", "lengths_Å": {"Nb155–Cl157": 2.27}, "bonded_neighbours_Å": {"Nb155": "Cl157 2.27, Cl158 2.27, Cl156 2.27, Cl159 2.32, Cl160 2.32", "Cl157": "Nb155 2.27"}, "bader_charges_e": {"Nb155": 2.4, "Cl157": -0.46}, "homo_lumo_gap_eV": {"r²SCAN+rVV10": 3.18, "HSE06-D3(BJ)": 4.04}}, {"state": "the path's start", "is": "a minimum", "energy_eV": -1.28, "lengths_Å": {"H144–Cl157": 2.15, "Nb155–O128": 2.05, "O124–H144": 0.96, "H151–O124": 2.39, "Nb155–Cl157": 2.36, "O128–H151": 1.01}, "stiff_vibrations_per_cm": [3008, 3750], "bonded_neighbours_Å": {"O124": "H144 0.96, Al110 1.79, Al103 1.87", "O128": "H151 1.01, Nb155 2.05, Al109 2.16", "H144": "O124 0.96", "H151": "O128 1.01", "Nb155": "O128 2.05, Cl158 2.32, Cl156 2.36, Cl157 2.36, Cl159 2.38, Cl160 2.40", "Cl157": "Nb155 2.36"}, "bader_charges_e": {"O124": -1.51, "O128": -1.33, "H144": 0.67, "H151": 0.68, "Nb155": 2.54, "Cl157": -0.55, "sum over the atoms from the gas": -0.2}, "gap_eV": {"r²SCAN+rVV10": 1.93, "HSE06-D3(BJ)": 2.95}, "dipole_e_Å": -0.26, "other_bonds_since_the_reactants": "Al100–O128 parted"}, {"state": "saddle 1", "is": "a saddle", "energy_eV": -0.91, "lengths_Å": {"H144–Cl157": 2.04, "Nb155–O128": 1.87, "O124–H144": 0.99, "H151–O124": 1.22, "Nb155–Cl157": 2.44, "O128–H151": 1.26}, "angles_deg": {"O124–H144–Cl157": 148, "Nb155–Cl157–H144": 97, "Cl157–Nb155–O128": 88, "H151–O128–Nb155": 122}, "imaginary_wavenumber_per_cm": 931, "stiff_vibrations_per_cm": [1630, 3335], "bonded_neighbours_Å": {"O124": "H144 0.99, H151 1.22, Al110 1.87, Al103 2.08", "O128": "Nb155 1.87", "H144": "O124 0.99", "H151": "O124 1.22", "Nb155": "O128 1.87, Cl158 2.36, Cl156 2.39, Cl159 2.41, Cl157 2.44, Cl160 2.45", "Cl157": "Nb155 2.44"}, "bader_charges_e": {"O124": -1.45, "O128": -1.15, "H144": 0.67, "H151": 0.65, "Nb155": 2.54, "Cl157": -0.6}, "gap_eV": {"r²SCAN+rVV10": 2.61, "HSE06-D3(BJ)": 3.49}, "dipole_e_Å": -0.94, "other_bonds_since_the_reactants": "Al100–O128 and Al109–O128 parted"}, {"state": "intermediate 1", "is": "a minimum", "energy_eV": -1.62, "lengths_Å": {"H144–Cl157": 1.89, "Nb155–O128": 1.85, "O124–H144": 1.01, "H151–O124": 1.02, "Nb155–Cl157": 2.47, "O128–H151": 2.56}, "stiff_vibrations_per_cm": [1661, 2714, 2945], "bonded_neighbours_Å": {"O124": "H144 1.01, H151 1.02, Al110 1.93, Al103 2.04", "O128": "Nb155 1.85, Al109 1.98", "H144": "O124 1.01", "H151": "O124 1.02", "Nb155": "O128 1.85, Cl158 2.38, Cl156 2.39, Cl159 2.41, Cl160 2.44, Cl157 2.47", "Cl157": "Nb155 2.47"}, "bader_charges_e": {"O124": -1.47, "O128": -1.18, "H144": 0.67, "H151": 0.7, "Nb155": 2.54, "Cl157": -0.61}, "gap_eV": {"r²SCAN+rVV10": 2.46, "HSE06-D3(BJ)": 3.34}, "dipole_e_Å": -0.95, "other_bonds_since_the_reactants": "Al100–O128 parted"}, {"state": "saddle 2", "is": "a saddle", "energy_eV": -0.89, "lengths_Å": {"H144–Cl157": 1.48, "Nb155–O128": 1.79, "O124–H144": 1.26, "H151–O124": 0.99, "Nb155–Cl157": 3.77, "O128–H151": 2.53}, "angles_deg": {"O124–H144–Cl157": 176, "Nb155–Cl157–H144": 81, "Cl157–Nb155–O128": 84, "H151–O128–Nb155": 117}, "stiff_vibrations_per_cm": [1380, 3320], "bonded_neighbours_Å": {"O124": "H151 0.99, Al110 1.86, Al103 1.96", "O128": "Nb155 1.79, Al109 2.19", "H144": "Cl157 1.48", "H151": "O124 0.99", "Nb155": "O128 1.79, Cl156 2.29, Cl158 2.34, Cl159 2.39, Cl160 2.41", "Cl157": "H144 1.48"}, "bader_charges_e": {"O124": -1.46, "O128": -1.09, "H144": 0.52, "H151": 0.69, "Nb155": 2.49, "Cl157": -0.64}, "gap_eV": {"r²SCAN+rVV10": 2.21, "HSE06-D3(BJ)": 3.14}, "dipole_e_Å": -0.65, "other_bonds_since_the_reactants": "Al100–O128 and Al109–O128 parted"}, {"state": "the path's end", "is": "a minimum", "energy_eV": -1.31, "lengths_Å": {"H144–Cl157": 1.37, "Nb155–O128": 1.76, "O124–H144": 1.59, "H151–O124": 0.98, "Nb155–Cl157": 4.57, "O128–H151": 2.52}, "stiff_vibrations_per_cm": [1892, 3498], "bonded_neighbours_Å": {"O124": "H151 0.98, Al110 1.84, Al103 1.96", "O128": "Nb155 1.76, Al109 2.04", "H144": "Cl157 1.37", "H151": "O124 0.98", "Nb155": "O128 1.76, Cl158 2.33, Cl160 2.34, Cl156 2.37, Cl159 2.38", "Cl157": "H144 1.37"}, "bader_charges_e": {"O124": -1.48, "O128": -1.08, "H144": 0.45, "H151": 0.68, "Nb155": 2.48, "Cl157": -0.49}, "gap_eV": {"r²SCAN+rVV10": 2.24, "HSE06-D3(BJ)": 3.31}, "dipole_e_Å": -0.27, "other_bonds_since_the_reactants": "Al100–O128 parted"}, {"state": "the surface after the step", "is": "a minimum", "lengths_Å": {"Nb155–O128": 1.75, "H151–O124": 0.97, "O128–H151": 2.48}, "stiff_vibrations_per_cm": [3638], "bonded_neighbours_Å": {"O124": "H151 0.97, Al110 1.80, Al103 1.89", "O128": "Nb155 1.75, Al109 2.07", "H151": "O124 0.97", "Nb155": "O128 1.75, Cl160 2.35, Cl158 2.35, Cl156 2.37, Cl159 2.38"}, "bader_charges_e": {"O124": -1.51, "O128": -1.06, "H151": 0.67, "Nb155": 2.48}, "gap_eV": {"r²SCAN+rVV10": 2.07, "HSE06-D3(BJ)": 3.16}, "band_edges_from_the_vacuum_eV": {"r²SCAN+rVV10": {"highest_filled": -6.72, "lowest_empty": -4.65}, "HSE06-D3(BJ)": {"highest_filled": -7.5, "lowest_empty": -4.34}}, "dipole_e_Å": -0.03, "other_bonds_since_the_reactants": "Al100–O128 parted"}, {"state": "the leaving gas", "is": "a molecule of HCl", "lengths_Å": {"H144–Cl157": 1.28}, "stiff_vibrations_per_cm": [2977], "bonded_neighbours_Å": {"H144": "Cl157 1.28", "Cl157": "H144 1.28"}, "bader_charges_e": {"H144": 0.3, "Cl157": -0.3}, "homo_lumo_gap_eV": {"r²SCAN+rVV10": 7.79, "HSE06-D3(BJ)": 8.3}}]}, "structures": {"about": "Positions in Å of the reacting groups and the atoms that hold them, with the vacuum along +z. The slab is periodic in its plane, so two bonded atoms may be printed a cell apart. The minima and saddles are r²SCAN+rVV10's.", "the path's start": "Al103 5.41 8.30 11.39; Al109 3.62 3.07 11.75; Al110 2.72 7.78 11.72; O124 4.26 7.31 12.49; O128 3.55 4.47 13.39; H144 4.43 7.34 13.43; H151 4.35 5.00 13.09; Nb155 3.49 4.45 15.44; Cl156 2.56 2.29 15.54; Cl157 4.42 6.63 15.46; Cl158 3.49 4.53 17.76; Cl159 5.68 3.52 15.47; Cl160 1.28 5.38 15.42", "saddle 1": "Al103 5.43 8.28 11.35; Al109 3.63 3.05 11.67; Al110 2.67 7.79 11.70; O124 4.19 7.18 12.61; O128 3.56 4.99 13.50; H144 4.32 7.52 13.53; H151 3.98 6.03 12.93; Nb155 3.50 4.83 15.37; Cl156 2.73 2.57 15.50; Cl157 4.29 7.13 15.52; Cl158 3.45 4.95 17.73; Cl159 5.76 3.98 15.47; Cl160 1.17 5.57 15.37", "saddle 2": "Al103 5.44 8.32 11.36; Al109 3.61 3.08 11.76; Al110 2.71 7.76 11.70; O124 4.29 7.27 12.56; O128 3.35 4.37 13.51; H144 4.36 7.57 13.78; H151 4.62 6.34 12.56; Nb155 3.30 4.23 15.29; Cl156 2.58 2.10 15.75; Cl157 4.43 7.83 15.23; Cl158 3.63 5.32 17.34; Cl159 5.62 3.71 15.43; Cl160 1.10 5.23 15.39", "the path's end": "Al103 5.43 8.32 11.40; Al109 3.60 3.06 11.73; Al110 2.73 7.77 11.73; O124 4.27 7.35 12.65; O128 3.28 4.36 13.27; H144 4.48 7.91 14.12; H151 4.59 6.43 12.68; Nb155 3.22 4.25 15.02; Cl156 1.13 3.24 15.50; Cl157 4.74 8.55 15.29; Cl158 5.27 5.08 15.76; Cl159 4.10 2.08 15.48; Cl160 2.20 6.26 15.66"}, "notes_on_the_results": {"doubts": ["This path's product lies 0.8 eV above the lowest that was found in r²SCAN+rVV10, so the rise to it is this path's alone, and the step's may be far lower.", "The barrier counts from intermediate 1, in which a bond has already changed, and which lies 0.35 eV below the whole adsorbed gas."]}, "run_times": ["search for the step's paths with the learned potential PET-MAD and D3(BJ) (160 atoms): 6,149 s on 16 vCPUs (AMD EPYC).", "first guesses at the step's saddles with the learned potential PET-MAD and D3(BJ) (160 atoms): 524 s on 16 vCPUs (AMD EPYC).", "searches for saddles and their ends with a learned potential, and not DFT, 3 runs (160 atoms): 35 to 241 s each on one shared H100.", "turning groups about their bonds, with no energies: 2 s on 4 vCPUs (AMD EPYC).", "relaxations with a learned potential, and not DFT, 2 runs (158 to 160 atoms): 23 to 46 s each on one shared H100.", "checks of the proposed structures with the learned potential PET-MAD and D3(BJ), 2 runs (160 atoms): 39 to 402 s each on 8 vCPUs (Intel Xeon).", "r²SCAN+rVV10 relaxation in VASP, with the learned potential PET-MAD choosing the steps, 11 runs (154 to 160 atoms): 337 to 1,208 s each on 32 vCPUs (AMD EPYC, Intel Xeon).", "r²SCAN+rVV10 single point in VASP, after a rough start in RPBE, 16 runs (154 to 160 atoms): 274 to 1,266 s each on 32 vCPUs (AMD EPYC, Intel Xeon).", "r²SCAN+rVV10 relaxation of a molecule in VASP, with the learned potential PET-MAD choosing the steps, 2 runs (2 to 6 atoms): 58 to 975 s each on 8 vCPUs (AMD EPYC, Intel Xeon).", "r²SCAN+rVV10 single point of a molecule in VASP, after a rough start in RPBE, 2 runs (2 to 6 atoms): 78 to 577 s each on 8 vCPUs (AMD EPYC, Intel Xeon).", "r²SCAN+rVV10 search for saddles and their ends in VASP, with the learned potential PET-MAD choosing the steps (160 atoms): 61,011 s on 32 vCPUs (Intel Xeon).", "search for the lowest product with the learned potential PET-MAD and D3(BJ) (160 atoms): 653 s on 16 vCPUs (AMD EPYC).", "relaxations with the learned potential PET-MAD and D3(BJ) (158 atoms): 307 s on 16 vCPUs (AMD EPYC).", "rev-vdW-DF2 single point in VASP, after a rough start in RPBE, 8 runs (154 to 160 atoms): 239 to 1,006 s each on 16 vCPUs (AMD EPYC, Intel Xeon).", "RPBE single point in VASP, after a rough start in RPBE, 8 runs (154 to 160 atoms): 199 to 505 s each on 16 vCPUs (AMD EPYC, Intel Xeon).", "HSE06-D3(BJ) single point in VASP, after a rough start in RPBE, 8 runs (154 to 160 atoms): 888 to 3,199 s each on 32 vCPUs (AMD EPYC, Intel Xeon).", "rev-vdW-DF2 single point of a molecule in VASP, after a rough start in RPBE, 2 runs (2 to 6 atoms): 37 to 1,509 s each on 8 vCPUs (AMD EPYC).", "RPBE single point of a molecule in VASP, after a rough start in RPBE, 2 runs (2 to 6 atoms): 20 to 191 s each on 8 vCPUs (AMD EPYC).", "HSE06-D3(BJ) single point of a molecule in VASP, after a rough start in RPBE, 2 runs (2 to 6 atoms): 30 to 49 s each on 8 vCPUs (AMD EPYC).", "r²SCAN+rVV10 force constants by finite differences in VASP, 7 runs (154 to 160 atoms): 6,771 to 10,875 s each on 32 vCPUs (AMD EPYC, Intel Xeon).", "r²SCAN+rVV10 force constants by finite differences in VASP, 2 runs (2 to 6 atoms): 306 to 2,114 s each on 8 vCPUs (AMD EPYC)."]}